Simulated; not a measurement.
{"formula": "Pd2N2F3", "space_group": "C2/m", "property": "effective masses", "method": {"name": "r²SCAN+rVV10 without spin–orbit coupling or phonons, as the bare bands' conductivity masses, averaged over each edge's carriers at 300 K", "program": "The DFT code and BoltzTraP2 26.3.1", "known_error": "We have no test on magnets, whose masses depend strongly on the functional."}, "notes": ["A carrier's mass is the harmonic mean over directions.", "The distance to the next band is the least at one k-point, among the states within 0.1 eV of the edge.", "The moments are held in their order, which a real crystal may have lost at 300 K. Another order, even of nearly the same energy, can halve or double a heavy mass.", "The remaining notes are on the crystal's structure and ground state.", "Without a U, the gap in r²SCAN+rVV10 of a compound with moments on an open d shell can be several times too narrow.", "r²SCAN+rVV10 can choose the wrong magnetic order, or give one to a crystal that really has none."], "caution": "Some of these results are doubtful; see the notes after them.", "structure": {"cell": {"a": 6.68, "b": 5.425, "c": 6.08, "beta": 106.27}, "sites": [["Pd", "4i", 0.2585, 0, 0.8833], ["N", "4i", 0.0663, 0, 0.5789], ["F", "2a", 0, 0, 0], ["F", "4i", 0.4612, 0, 0.2057]], "relaxed_in": "r²SCAN+rVV10", "starting_structure": "a calculated one from the Alexandria database"}, "values": {"electron_mass_mₑ": 1.2, "electron_masses_by_direction_mₑ": {"at 2° from a": 0.46, "at 2° from the normal to the ab plane": 6.8, "along b": 7.3}, "electron_density_of_states_mass_mₑ": 3.6, "effective_density_of_conduction_states_at_300_K_per_cm3": 1.7e+20, "distance_to_the_next_conduction_band_of_its_spin_eV": 0.44, "hole_mass_mₑ": 1.8, "hole_masses_by_direction_mₑ": {"at 2° from a": 0.64, "along b": 14, "at 2° from the normal to the ab plane": 36}, "hole_density_of_states_mass_mₑ": 6.2, "effective_density_of_valence_states_at_300_K_per_cm3": 3.9e+20, "distance_to_the_next_valence_band_of_its_spin_eV": 0.44}, "ground_state": {"method": "r²SCAN+rVV10", "program": "dft", "energy_above_hull_meV_per_atom": 158, "magnetic_order": "antiferromagnetic"}, "notes_on_the_results": {"notes": ["The gap of these bands, 0.44 eV, is well under HSE06's, 0.80, so their edges may be other states than the real ones, or have other shapes.", "The magnetic cell is twice as large as the crystal's primitive cell. That folds the bands, so the next band can be the same one, brought from another wavevector.", "The remaining notes are on the crystal's structure and ground state.", "The crystal's relaxation began in space group P-1 with 7 atoms in the primitive cell, and ended within 0.03 Å of the higher symmetry of space group C2/m.", "The crystal's strongest bonds, judged by their lengths, formed layers before its relaxation, and now form a three-dimensional network."]}, "run_times": {"this_property": ["r²SCAN+rVV10 single point with band energies, 6 runs (14 atoms, 480 k-points, spin-polarised): from 20 s (bands at 1 k-point) to 49 s (bands at 320 k-points) on 16 vCPUs (AMD EPYC), summing to 3.8 min.", "BoltzTraP2, band interpolation and Boltzmann transport (14 atoms, 6 bands, 678 irreducible k-points): 17 s on 4 vCPUs (AMD EPYC).", "Together these used 62 vCPU-minutes."]}}